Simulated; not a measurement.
{"formula": "K3PaF8", "space_group": "I4/mmm", "property": "band gap", "method": {"name": "HSE06, without phonons or spin–orbit coupling, but for the values that name the coupling", "program": "dft", "known_error": "In our three tests on gaps that end in an empty f level, HSE06 without spin–orbit coupling lay 0 to 1.1 eV above the measured optical gap."}, "notes": ["The change that spin–orbit coupling makes to the gap is from HSE06 made self-consistent with it.", "Coordinates of k are in the reciprocal axes of the conventional cell.", "The remaining notes are on the crystal's structure and ground state.", "Few compounds of Pa have been made, so a missing competing phase is likelier than usual."], "values": {"band_gap_eV": 6.75, "gap_type": "indirect, but nearly direct", "valence_top_at": "zone-boundary point k = (0, 0, 1)", "conduction_bottom_at": "Γ", "least_direct_gap_eV": 6.77, "least_direct_gap_at": "zone-boundary point k = (0, 0, 1)", "band_gap_with_spin_orbit_eV": 6.57, "gap_type_with_spin_orbit": "direct, or nearly so", "least_direct_gap_with_spin_orbit_eV": 6.57}, "structure": {"cell": {"a": 5.924, "c": 11.754}, "sites": [["K", "2a", 0, 0, 0], ["K", "4d", 0, 0.5, 0.25], ["Pa", "2b", 0, 0, 0.5], ["F", "16m", 0.2157, 0.2157, 0.3911]], "relaxed_in": "r²SCAN", "starting_structure": "a calculated one from the Alexandria database"}, "ground_state": {"method": "r²SCAN", "program": "dft", "energy_above_hull_meV_per_atom": 0, "band_gap_eV": 5.06, "band_gap_with_spin_orbit_eV": 4.83, "magnetic_order": "none"}, "run_times": {"this_property": ["HSE06 single point with band energies, 2 runs (12 atoms): 21 s (16 k-points, bands at 1 k-point) and 66 s (32 k-points, bands at 3 k-points) on 16 vCPUs (Intel Xeon).", "HSE06+SOC single point with band energies (12 atoms, 16 k-points, bands at 1 k-point): 42 s on 16 vCPUs (AMD EPYC).", "Together these used 34 vCPU-minutes."]}}